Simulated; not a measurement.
{"formula": "SrCoIrP2", "space_group": "I-4m2", "property": "Bader charges", "method": {"name": "r²SCAN, with Bader's analysis of the density", "program": "our DFT code", "known_error": "In our tests on over 100 crystals, our DFT code's and VASP's mean charges of an element differed by 0.01 e in the median, and by about 0.3 e at most, in perchlorates, where our DFT code's match a calculation with all the electrons."}, "notes": ["A Bader charge is not an oxidation state: in a salt it's usually smaller, and in an alloy it also counts how the atoms share the space.", "Our own script averages the atoms' charges, and gives any maximum of the density on a bond between two like atoms of a non-metal or metalloid to those atoms.", "Electrons between the atoms, as in an electride, count as an atom's unless the density has a maximum there.", "The values leave out spin–orbit coupling.", "The remaining notes are on the crystal's structure and ground state.", "r²SCAN puts the magnetic metals Cr, Fe and Co too low in energy beside many of their compounds, so one that has been made can seem unstable, most of all where that element is among its competing phases."], "values": {"mean_charges_e": {"Sr": 1.41, "Co": 0.23, "Ir": -0.56, "P": -0.54}, "mean_basin_volumes_Å3": {"Sr": 18.3, "Co": 11.5, "Ir": 19.1, "P": 19.4}}, "structure": {"cell": {"a": 3.81, "c": 12.089}, "sites": [["Sr", "2a", 0, 0, 0], ["Co", "2c", 0, 0.5, 0.25], ["Ir", "2d", 0, 0.5, 0.75], ["P", "4e", 0, 0, 0.3551]], "relaxed_in": "r²SCAN", "starting_structure": "a calculated one from the Alexandria database"}, "ground_state": {"method": "r²SCAN", "program": "our DFT code", "energy_above_hull_meV_per_atom": 71, "magnetic_order": "none"}, "run_times": {"this_property": ["Our DFT code, r²SCAN single point with Bader charges (5 atoms, 972 k-points): 17 s on 4 vCPUs (AMD EPYC)."]}}